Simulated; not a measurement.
{"formula": "RbCuPS4", "space_group": "I4/mcm", "property": "band gap and magnetic moments under pressure", "method": {"name": "r²SCAN+rVV10, from cells of slightly less and more volume with the shape and atoms relaxed, at 0 K", "program": "dft", "known_error": "In our tests of r²SCAN on nine mostly stiff crystals without moments, the gap's dE/d ln V was on average 1.0 eV from the measured one and its dE/dP 7 meV per GPa, though a soft crystal's error per GPa can be many times that, and those tests say nothing of a magnet's slopes."}, "notes": ["The remaining notes are on the crystal's structure and ground state.", "Without a U, the gap in r²SCAN+rVV10 of a compound with moments on an open d shell can be several times too narrow.", "r²SCAN+rVV10 can choose the wrong magnetic order, or give one to a crystal that really has none."], "caution": "Some of these results are doubtful; see the notes after them.", "values": {"gap_slope_with_pressure_meV_per_GPa": -43.0, "gap_slope_with_log_volume_eV": 0.64, "least_direct_gap_slope_with_log_volume_eV": 0.62, "log_moment_slope_with_log_volume": 0.46, "hydrostatic_bulk_modulus_GPa": 14.9}, "structure": {"cell": {"a": 8.111, "c": 12.01}, "sites": [["Rb", "4a", 0, 0, 0.25], ["Cu", "4d", 0, 0.5, 0], ["P", "4b", 0, 0.5, 0.25], ["S", "16l", 0.1368, 0.6368, 0.1402]], "relaxed_in": "r²SCAN+rVV10", "starting_structure": "a calculated one from the Open Quantum Materials Database"}, "ground_state": {"method": "r²SCAN+rVV10", "program": "dft", "energy_above_hull_meV_per_atom": 30, "band_gap_eV": 0.75, "magnetic_order": "antiferromagnetic"}, "notes_on_the_results": {"notes": ["With 2% less and more volume (steps of 0.02 in ln V), and the shape and atoms relaxed, in the same magnetic order, the pressure changes by +0.32 and −0.28 GPa, which is a bulk modulus of 14.9 GPa. Each 1% of volume changes a by 0.46% and c by 0.09%.", "The r²SCAN+rVV10 gap changes by −13 meV when squeezed and by +12 meV when stretched, so dE/d ln V is 0.64 eV and dE/dP is −43.0 meV per GPa.", "The least direct gap changes by −13 meV when squeezed and by +12 meV when stretched, so its dE/d ln V is 0.62 eV and its dE/dP is −41.7 meV per GPa.", "The integral of the spin density's size, which is 0.15 μB per atom, changes by −0.93% when squeezed and by +0.90% when stretched, so d ln m/d ln V is 0.46.", "A slope of under 1 eV in the volume is within the method's error, so even its sign is unsure."]}, "run_times": {"this_property": ["r²SCAN+rVV10 relaxation in a fixed cell, 5 runs (28 atoms, 75 k-points, spin-polarised): from 23 s (2 steps) to 41 s (4 steps) on 16 vCPUs (Intel Xeon), summing to 2.7 min.", "r²SCAN+rVV10 single point with band energies, 3 runs (28 atoms, 75 k-points, bands at 24 k-points, spin-polarised): 27 to 64 s each on 16 vCPUs (Intel Xeon), summing to 2.0 min.", "Together these used 75 vCPU-minutes."]}}